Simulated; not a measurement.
{"material": "amorphous Al₁O₀.₃₃N₀.₇₈ on 4H-SiC", "family": "amorphous insulators on GaN and silicon carbide", "design": {"channel": "4H-SiC", "host": "Al", "guest": null, "share": 0.4, "nitrogen": 0.7}, "what": "one cell of amorphous Al₁O₀.₃₃N₀.₇₈", "formula": "Al64N50O21", "method": "Quenched from the melt with the learned potential PET-MAD, which also gave the vibrations, and relaxed with its cell in r²SCAN (our DFT code). The gap with vibrations is from one snapshot, so its difference from the gap at rest is noisy. A gap is at Γ. It passes over one filled level for every 20 anions, and up to as many empty ones that are spread over fewer than ten atoms. Our DFT code is version 0.2.0, and VASP is version 6.6.1, in our patched build r10. PET-MAD gives forces in two ways, as the gradient of its energy and by a quicker direct prediction, which needn't agree with it. This cell was quenched with the gradient, and the glasses in the method's own check against measurements with the direct forces. The optical permittivity is from r²SCAN in VASP.", "check_against_measurements": {"summary": "Barriers for holes were compared with 18 photoemission values from three groups, mostly of simple oxides on GaN. A change of insulator within one group's values was 0.63 eV off, against 1.03 eV for predicting no change, but among the metal oxides alone it was hardly better than predicting no change. Barriers for electrons failed the same check (1.6 eV off, no better than no change), and oxynitrides, the interface's own dipole and the other properties are unchecked.", "properties": {"barrier for holes": {"bar": "missed, with an error in a change of 0.63 eV, where 0.5 was allowed and predicting no change gives 1.03", "least_change_taken_as_resolved": "0.65 eV"}}, "failed": {"barrier for electrons": "an error in a change of 1.63 eV, against a bar of 0.50 and 1.60 for predicting no change"}}, "known_limit": "Against 12 measured cases on GaN and SiC, ten of this method's conduction edges were within about 0.8 eV, as often high as low. MgO's was about 3 eV too low, and that of an oxide of Al and Ti 1.5 eV too high. So a change in the barrier for electrons between insulators was no better than predicting none.", "caveats": ["By our own rule, a cell is partly crystallised if its cations' strongest Bragg peak is over half a perfect crystal's. Glassy ones have 0.15 to 0.4 of it, and some lie between.", "The hybrid's gaps of these glasses can miss those of real films by about 2 eV either way. Silica's is 9.9 eV against a measured 8.9 (Afanas'ev and Stesmans, 2000), and MgO's barriers on GaN are 2.3 eV for holes and 0.1 for electrons, against a measured 1.2 and 2.8 (Supardan and colleagues, 2019)."], "quench_ps": 13.8, "partly_crystallised": false, "density_g_cm3": 2.973, "optical_permittivity_zz": 3.89, "gap_ev": {"r2scan": 2.701, "hse06": 3.487, "dielectric_dependent_pbe0": 4.276, "dielectric_dependent_pbe0_with_vibrations": 4.15}, "cations": {"Al": {"anions_around": 4.031, "median_bond_angstrom": 1.871}}, "largest_force_left_ev_angstrom": 0.029, "structure_from_learned_potential": {"lattice_angstrom": [[11.534, 0.0, 0.0], [0.0, 11.534, 0.0], [0.0, 0.0, 11.534]], "sites_fractional": [["Al", 0.688, 0.0164, 0.4144], ["O", 0.4418, 0.2999, 0.0658], ["N", 0.5324, 0.5005, 0.6402], ["Al", 0.9417, 0.8901, 0.2202], ["N", 0.2173, 0.412, 0.009], ["N", 0.9819, 0.0038, 0.7073], ["N", 0.6026, 0.0945, 0.5316], ["O", 0.8029, 0.5121, 0.5498], ["Al", 0.4789, 0.2974, 0.2126], ["Al", 0.4912, 0.5766, 0.7748], ["N", 0.3271, 0.5317, 0.4894], ["O", 0.1638, 0.598, 0.1515], ["O", 0.5538, 0.6951, 0.8603], ["N", 0.7014, 0.3045, 0.6535], ["Al", 0.0707, 0.963, 0.0096], ["N", 0.3938, 0.8912, 0.9086], ["O", 0.3759, 0.8194, 0.449], ["Al", 0.804, 0.011, 0.0399], ["Al", 0.9088, 0.2486, 0.9699], ["O", 0.4294, 0.9977, 0.1247], ["N", 0.3143, 0.2062, 0.8934], ["N", 0.3984, 0.3053, 0.645], ["Al", 0.0798, 0.5369, 0.6639], ["Al", 0.9997, 0.1745, 0.6753], ["Al", 0.243, 0.685, 0.7123], ["Al", 0.29, 0.274, 0.0338], ["Al", 0.51, 0.4096, 0.9798], ["Al", 0.8714, 0.0062, 0.8233], ["N", 0.455, 0.1534, 0.2846], ["Al", 0.0742, 0.3366, 0.4227], ["Al", 0.6225, 0.6251, 0.371], ["O", 0.4837, 0.6111, 0.3003], ["Al", 0.6891, 0.8724, 0.6557], ["N", 0.3987, 0.6945, 0.6967], ["Al", 0.8782, 0.7881, 0.0301], ["N", 0.7493, 0.1416, 0.3318], ["Al", 0.3962, 0.4998, 0.3607], ["O", 0.2604, 0.661, 0.9185], ["N", 0.4215, 0.46, 0.8603], ["Al", 0.1662, 0.1725, 0.836], ["Al", 0.677, 0.8317, 0.2155], ["N", 0.9689, 0.5492, 0.7763], ["Al", 0.8504, 0.6369, 0.2289], ["Al", 0.707, 0.3767, 0.8008], ["Al", 0.1853, 0.5888, 0.4703], ["Al", 0.5525, 0.3515, 0.5977], ["Al", 0.268, 0.502, 0.887], ["N", 0.8651, 0.3419, 0.3998], ["O", 0.1937, 0.8295, 0.75], ["N", 0.5773, 0.7771, 0.0972], ["Al", 0.0967, 0.0136, 0.3188], ["Al", 0.2273, 0.7022, 0.0619], ["Al", 0.2425, 0.2859, 0.2963], ["N", 0.1643, 0.7128, 0.3639], ["N", 0.9627, 0.7395, 0.1613], ["N", 0.7474, 0.0084, 0.7192], ["N", 0.8149, 0.1258, 0.923], ["Al", 0.2342, 0.8588, 0.8919], ["N", 0.1638, 0.146, 0.673], ["N", 0.7699, 0.9105, 0.5021], ["Al", 0.9307, 0.4069, 0.2406], ["Al", 0.6653, 0.1746, 0.9482], ["Al", 0.8878, 0.1784, 0.4039], ["O", 0.1366, 0.6802, 0.5927], ["O", 0.9558, 0.33, 0.661], ["N", 0.0669, 0.4788, 0.5107], ["N", 0.0296, 0.2482, 0.8607], ["Al", 0.281, 0.2053, 0.5815], ["N", 0.6123, 0.6912, 0.509], ["Al", 0.357, 0.4681, 0.6315], ["Al", 0.4333, 0.2739, 0.8037], ["Al", 0.6754, 0.5893, 0.6233], ["O", 0.1574, 0.9169, 0.5413], ["Al", 0.0691, 0.7953, 0.4735], ["Al", 0.9653, 0.3903, 0.8053], ["N", 0.6412, 0.3154, 0.2044], ["O", 0.7109, 0.5296, 0.774], ["Al", 0.8685, 0.9938, 0.5969], ["N", 0.7361, 0.7155, 0.3083], ["N", 0.8229, 0.501, 0.1407], ["N", 0.9568, 0.5551, 0.3098], ["N", 0.2283, 0.1857, 0.1662], ["O", 0.002, 0.8994, 0.3656], ["N", 0.371, 0.0798, 0.5286], ["N", 0.5704, 0.5381, 0.0688], ["N", 0.9085, 0.2569, 0.1368], ["Al", 0.638, 0.6732, 0.9857], ["N", 0.8003, 0.894, 0.1436], ["Al", 0.4681, 0.8073, 0.7903], ["Al", 0.3553, 0.0513, 0.8768], ["Al", 0.4395, 0.8584, 0.0621], ["Al", 0.4726, 0.757, 0.5605], ["O", 0.5544, 0.3123, 0.4448], ["Al", 0.4886, 0.1621, 0.442], ["N", 0.2257, 0.5168, 0.7286], ["O", 0.155, 0.8306, 0.021], ["N", 0.5895, 0.2975, 0.8826], ["Al", 0.6725, 0.4664, 0.1758], ["Al", 0.2941, 0.9542, 0.4708], ["N", 0.6649, 0.0979, 0.0882], ["Al", 0.135, 0.9723, 0.6942], ["N", 0.835, 0.3801, 0.9051], ["N", 0.5275, 0.8809, 0.6605], ["N", 0.0351, 0.0159, 0.1603], ["Al", 0.8327, 0.6373, 0.7827], ["O", 0.6058, 0.9455, 0.2966], ["N", 0.7654, 0.7298, 0.6713], ["O", 0.463, 0.0989, 0.7714], ["Al", 0.7547, 0.2008, 0.1832], ["Al", 0.4913, 0.0332, 0.6336], ["O", 0.6688, 0.4856, 0.3347], ["N", 0.9223, 0.9197, 0.9495], ["Al", 0.6922, 0.3281, 0.3612], ["N", 0.3493, 0.7519, 0.1549], ["O", 0.9328, 0.7109, 0.4868], ["Al", 0.5561, 0.0559, 0.1987], ["N", 0.351, 0.3972, 0.2545], ["Al", 0.8343, 0.3553, 0.5668], ["Al", 0.0652, 0.6558, 0.2524], ["Al", 0.8377, 0.5153, 0.9868], ["Al", 0.9303, 0.5527, 0.4633], ["Al", 0.7791, 0.755, 0.4876], ["Al", 0.3261, 0.0681, 0.2198], ["N", 0.0397, 0.1609, 0.3573], ["Al", 0.1971, 0.4506, 0.1559], ["Al", 0.719, 0.1458, 0.6312], ["Al", 0.4821, 0.6546, 0.1532], ["N", 0.8703, 0.15, 0.5606], ["N", 0.7993, 0.6683, 0.9491], ["N", 0.2514, 0.9617, 0.3146], ["N", 0.1802, 0.0146, 0.8864], ["O", 0.2233, 0.2764, 0.4507], ["Al", 0.2925, 0.7984, 0.3081], ["N", 0.1004, 0.3682, 0.2598], ["Al", 0.049, 0.1865, 0.1926]]}, "structure_after_r2scan": {"lattice_angstrom": [[11.458, 0.12, 0.049], [0.12, 11.652, 0.221], [0.049, 0.221, 11.565]], "sites_fractional": [["Al", 0.69, 0.0276, 0.411], ["O", 0.4333, 0.2979, 0.0629], ["N", 0.532, 0.4979, 0.6434], ["Al", 0.942, 0.8805, 0.2163], ["N", 0.2105, 0.4176, 0.0163], ["N", 0.9821, 0.9972, 0.7055], ["N", 0.6008, 0.1011, 0.5267], ["O", 0.8042, 0.5149, 0.5509], ["Al", 0.4636, 0.2999, 0.21], ["Al", 0.4945, 0.5751, 0.7782], ["N", 0.3278, 0.5327, 0.4893], ["O", 0.1717, 0.5975, 0.1613], ["O", 0.5558, 0.6911, 0.8628], ["N", 0.7015, 0.3048, 0.6477], ["Al", 0.0738, 0.9491, 0.0019], ["N", 0.4023, 0.8903, 0.9084], ["O", 0.3796, 0.8217, 0.4504], ["Al", 0.8148, 0.0293, 0.043], ["Al", 0.8945, 0.2305, 0.9491], ["O", 0.4246, 0.9973, 0.1208], ["N", 0.3109, 0.2076, 0.8922], ["N", 0.3911, 0.3098, 0.6485], ["Al", 0.0828, 0.5552, 0.6782], ["Al", 0.9981, 0.1724, 0.6773], ["Al", 0.2522, 0.6939, 0.7137], ["Al", 0.2797, 0.2764, 0.0307], ["Al", 0.5126, 0.4081, 0.9857], ["Al", 0.8648, 0.0001, 0.8174], ["N", 0.451, 0.1515, 0.2801], ["Al", 0.0763, 0.3798, 0.4425], ["Al", 0.6302, 0.615, 0.3736], ["O", 0.4923, 0.6009, 0.3045], ["Al", 0.6898, 0.8731, 0.6516], ["N", 0.4079, 0.6963, 0.6966], ["Al", 0.876, 0.7924, 0.0279], ["N", 0.7531, 0.1663, 0.3377], ["Al", 0.395, 0.4926, 0.3613], ["O", 0.2759, 0.6598, 0.9254], ["N", 0.421, 0.4597, 0.8654], ["Al", 0.1653, 0.1638, 0.8368], ["Al", 0.679, 0.8359, 0.2141], ["N", 0.9662, 0.5469, 0.7858], ["Al", 0.8527, 0.6382, 0.2266], ["Al", 0.7048, 0.3752, 0.7986], ["Al", 0.1914, 0.6044, 0.4791], ["Al", 0.5478, 0.3511, 0.5973], ["Al", 0.2682, 0.5073, 0.8952], ["N", 0.909, 0.3464, 0.4141], ["O", 0.2074, 0.8389, 0.7489], ["N", 0.5811, 0.7755, 0.0993], ["Al", 0.1006, 0.9954, 0.3088], ["Al", 0.2351, 0.6978, 0.0659], ["Al", 0.1698, 0.2466, 0.3049], ["N", 0.1654, 0.7207, 0.3661], ["N", 0.9633, 0.7356, 0.1563], ["N", 0.7471, 0.0038, 0.7084], ["N", 0.7955, 0.1202, 0.8987], ["Al", 0.2442, 0.8602, 0.8922], ["N", 0.1631, 0.1389, 0.6761], ["N", 0.7708, 0.9154, 0.4955], ["Al", 0.9411, 0.4298, 0.2705], ["Al", 0.649, 0.1655, 0.9371], ["Al", 0.9044, 0.1872, 0.4024], ["O", 0.1422, 0.6965, 0.5988], ["O", 0.9553, 0.3302, 0.6609], ["N", 0.071, 0.5058, 0.5285], ["N", 0.0242, 0.2368, 0.853], ["Al", 0.276, 0.2076, 0.5856], ["N", 0.6163, 0.6899, 0.5054], ["Al", 0.357, 0.474, 0.634], ["Al", 0.4255, 0.2938, 0.8105], ["Al", 0.6762, 0.5896, 0.6245], ["O", 0.1562, 0.9226, 0.5344], ["Al", 0.0685, 0.8007, 0.4765], ["Al", 0.9651, 0.3862, 0.8036], ["N", 0.6308, 0.3175, 0.1983], ["O", 0.7092, 0.5282, 0.775], ["Al", 0.8705, 0.9922, 0.593], ["N", 0.7359, 0.7134, 0.3053], ["N", 0.8372, 0.4912, 0.1477], ["N", 0.9561, 0.573, 0.3257], ["N", 0.2131, 0.184, 0.1591], ["O", 0.9984, 0.8942, 0.3618], ["N", 0.3671, 0.0831, 0.5293], ["N", 0.5762, 0.5378, 0.0701], ["N", 0.8906, 0.1825, 0.1045], ["Al", 0.6401, 0.6715, 0.9883], ["N", 0.8019, 0.9003, 0.1406], ["Al", 0.4739, 0.8065, 0.7895], ["Al", 0.3597, 0.0526, 0.88], ["Al", 0.442, 0.858, 0.0631], ["Al", 0.479, 0.7598, 0.5602], ["O", 0.5366, 0.3152, 0.442], ["Al", 0.479, 0.163, 0.4379], ["N", 0.2298, 0.5297, 0.7356], ["O", 0.1561, 0.8178, 0.0118], ["N", 0.585, 0.3, 0.8805], ["Al", 0.6794, 0.4634, 0.1771], ["Al", 0.2972, 0.9574, 0.4692], ["N", 0.6563, 0.1016, 0.0845], ["Al", 0.1363, 0.9727, 0.6848], ["N", 0.8338, 0.3766, 0.9064], ["N", 0.5282, 0.8822, 0.6547], ["N", 0.0498, 0.986, 0.1536], ["Al", 0.8269, 0.6374, 0.7873], ["O", 0.6132, 0.9547, 0.294], ["N", 0.7596, 0.729, 0.6728], ["O", 0.4695, 0.0922, 0.7748], ["Al", 0.743, 0.1987, 0.1767], ["Al", 0.4932, 0.0361, 0.635], ["O", 0.6826, 0.4736, 0.3389], ["N", 0.9229, 0.9239, 0.9476], ["Al", 0.6698, 0.3157, 0.3547], ["N", 0.3534, 0.7524, 0.1595], ["O", 0.9309, 0.7232, 0.4992], ["Al", 0.5484, 0.0561, 0.1919], ["N", 0.35, 0.4046, 0.2507], ["Al", 0.8379, 0.3587, 0.5638], ["Al", 0.07, 0.6597, 0.2555], ["Al", 0.8515, 0.5093, 0.9887], ["Al", 0.9321, 0.5728, 0.4792], ["Al", 0.7742, 0.7612, 0.4821], ["Al", 0.322, 0.0721, 0.214], ["N", 0.0435, 0.1432, 0.3274], ["Al", 0.2101, 0.448, 0.1701], ["Al", 0.7208, 0.1465, 0.6256], ["Al", 0.4873, 0.6521, 0.1588], ["N", 0.8765, 0.149, 0.5571], ["N", 0.8026, 0.6652, 0.9542], ["N", 0.2582, 0.9617, 0.3133], ["N", 0.1883, 0.013, 0.8972], ["O", 0.1967, 0.2748, 0.46], ["Al", 0.2977, 0.8002, 0.3104], ["N", 0.0978, 0.3864, 0.2741], ["Al", 0.0358, 0.1434, 0.1633]]}, "run_times": ["r²SCAN and HSE06 on the channel's crystal in our DFT code (8 atoms): 8 s on 16 vCPUs (Intel Xeon).", "melt and quench of the insulator on the channel with PET-MAD, 10 runs (310 atoms): 708 to 1,739 s each on 16 vCPUs (AMD EPYC, Intel Xeon).", "r²SCAN relaxation of the stack in our DFT code, 10 runs (406 atoms): 131 to 366 s each on 16 vCPUs (AMD EPYC, Intel Xeon).", "melt, quench and vibrations of the glass with PET-MAD, on its energy's gradient, 6 runs (135 atoms): 4,483 to 4,625 s each on 4 vCPUs (AMD EPYC).", "r²SCAN relaxation of the glass in our DFT code, 6 runs (135 atoms): 66 to 176 s each on 16 vCPUs (AMD EPYC).", "levels of the glass in our DFT code, once with HSE06 and twice with dielectric-dependent PBE0, 6 runs (135 atoms): 134 to 224 s each on 16 vCPUs (AMD EPYC, Intel Xeon)."]}